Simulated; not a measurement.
{"formula": "Tb3NiGe2", "space_group": "Pnma", "property": "Bader charges", "method": {"name": "r²SCAN, with Bader's analysis of the density", "program": "our DFT code", "known_error": "In our tests on ten compounds of lanthanides with 4f in the core, our DFT code's charge on the lanthanide was 0.03 to 0.08 e higher than VASP's, and no other element's differed by more."}, "notes": ["Sites are numbered by element in the order of the structure's list, and are given only where an element's atoms differ by 0.05 e or more.", "A Bader charge is not an oxidation state: in a salt it's usually smaller, and in an alloy it also counts how the atoms share the space.", "Our own script averages the atoms' charges, and gives any maximum of the density on a bond between two like atoms of a non-metal or metalloid to those atoms.", "Electrons between the atoms, as in an electride, count as an atom's unless the density has a maximum there.", "The remaining notes are on the crystal's structure and ground state.", "Tb is calculated as trivalent, with its 4f electrons held in the core, so their moment and levels are left out. Its PAW file is pslibrary's, regenerated with an added f projector that was set by agreement with VASP."], "caution": "The crystal's structure or ground state is in some doubt; see the notes after the results.", "structure": {"cell": {"a": 11.406, "b": 4.162, "c": 11.322}, "sites": [["Tb", "4c", 0.0587, 0.25, 0.1275], ["Tb", "4c", 0.2194, 0.25, 0.8033], ["Tb", "4c", 0.381, 0.25, 0.0561], ["Ni", "4c", 0.1282, 0.25, 0.3669], ["Ge", "4c", 0.3063, 0.25, 0.4952], ["Ge", "4c", 0.4806, 0.25, 0.8127]], "relaxed_in": "r²SCAN", "starting_structure": "a calculated one from the Materials Project"}, "values": {"mean_charges_e": {"Tb": 1.43, "Ni": -0.93, "Ge": -1.68}, "charges_of_unlike_sites_e": {"Tb1": 1.47, "Tb2": 1.39, "Tb3": 1.42, "Ge1": -1.81, "Ge2": -1.55}, "mean_basin_volumes_Å3": {"Tb": 19.3, "Ni": 18.2, "Ge": 29.2}}, "ground_state": {"method": "r²SCAN", "program": "our DFT code", "energy_above_hull_meV_per_atom": 0, "magnetic_order_without_4f_moments": "ferromagnetic", "kind_of_order_is_decided_in_this_method": false}, "notes_on_the_results": {"notes": ["The remaining notes are on the crystal's structure and ground state.", "The magnetic order is undecided, since a rougher run with opposed spins, which are slight within the atomic spheres, ended near or below parallel spins and wasn't followed up. DFT often gives a metal weak moments, outside its 4f shells, that the real one lacks, so this one's may not be real. In the real crystal, ordered 4f spins can induce such weak moments, and set their order."]}, "run_times": {"this_property": ["Our DFT code, r²SCAN single point with Bader charges (24 atoms, 162 k-points, spin-polarised): 91 s on 16 vCPUs (AMD EPYC)."]}}